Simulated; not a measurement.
{"material": "Pm-3m TiTc(100) on P4/mmm FePt(001)", "family": "joints between two conductors", "design": {"substrate": "FePt", "film": "TiTc", "fit": 1}, "method": "One abrupt interface between two stoichiometric slabs in vacuum, at 0 K, with the film strained to the substrate. Indices are on the axes of each space group's standard setting. Each crystal was relaxed beforehand in r²SCAN+rVV10 in VASP. The learned potential PET-MAD ranked its faces and endings, and with D3 chose the arrangement, and but for magnetic metals and some other magnets set the film's thinning and inner displacements and each slab's far face, which DFT holds as they are. r²SCAN+rVV10 in our DFT code (PAW, 480 eV, dipole correction) relaxed up to 6 Å on each side of the interface, and the same atoms of each slab alone, for up to three pairs of endings. The values are those of the pair with the highest work of separation less the cost of its two cuts, which is the potential's less what the bare slabs gain in DFT.", "check_against_measurements": {"summary": "The works were compared with published values for 30 pairs. The 6 pairs of solid elements, whose values rest on estimated surface energies, were 0.27 J/m² off (root mean square), but the 24 of a metal on a carbide, nitride or boride, mostly measured as liquid drops and then raised by 28% (the median by which the solid metals' calculated surface energies exceed their liquids' measured surface tensions), were 1.3 J/m² too high on average, and their differences hardly beat predicting none (1.15 against 1.26 J/m²). The work functions of 41 faces, nearly all of elements, were 0.31 eV off, and 0.11 eV too low on average. Works between other compounds, and the distance, are unchecked. About a fifth of the library was added after this comparison: most of its magnets, ordered alloys and semimetals, every crystal of over 24 atoms, and those with Pr, Nd or a noble gas.", "properties": {"work of separation": {"bar": "missed, with an error in a change of 1.18 J/m², against a bar of 0.45 and 1.44 for predicting no change", "least_change_taken_as_resolved": "1.45 J/m²"}, "contact potential": {"bar": "missed, with an error in a change of 0.41 eV, against a bar of 0.30 and 0.82 for predicting no change", "least_change_taken_as_resolved": "0.45 eV"}}}, "warnings": ["Nothing tests how far the two crystals would react in time, or whether this interface could be grown. Other faces, endings or oxygen contents can give very different values."], "substrate": {"formula": "FePt", "space_group": "P4/mmm", "lattice_lengths_A": [2.727, 2.727, 3.709], "face": "(001)", "cells_in_the_ending": 1, "outer_planes_before_relaxing": "Fe, Pt at 1.9 Å", "on_the_relaxed_bare_face": "each element's outermost atom lies at a depth of 0.0 Å for Fe and 1.8 Å for Pt", "bare_work_function_eV": 4.54}, "film": {"formula": "TiTc", "space_group": "Pm-3m", "lattice_lengths_A": [3.088, 3.088, 3.088], "face": "(100)", "cells_in_the_ending": 1, "outer_planes_before_relaxing": "Tc, Ti at 1.5 Å", "on_the_relaxed_bare_face": "each element's outermost atom lies at a depth of 0.0 Å for Tc and 1.5 Å for Ti", "note": "The lattice lengths are the unstrained crystal's, and the bare levels the strained film's.", "bare_work_function_eV": 4.24}, "fit": "4 cells of TiTc(100) on 5 of FePt(001), with [001] along [120], in 37.2 Å² and 72 atoms; the film is strained by −1.3% and −1.3% in the plane and +1.1% along its normal", "values": {"work_of_separation_J_per_m2": 4.66, "shortest_distance_across_A": 2.4, "contact_potential_eV": -0.3}, "standard_errors": {}, "definitions": {"work_of_separation_J_per_m2": "The energy to part the interface into two relaxed slabs, with the film still strained.", "shortest_distance_across_A": "The shortest distance between an atom of the substrate and one of the film.", "contact_potential_eV": "The film's work function less the substrate's, on the bare faces that join."}, "search": ["the learned potential PET-MAD, with D3's dispersion, relaxed 32 placings of 4 pairs of endings, and has a work of separation of 7.21 J/m² for this one", "FePt ends, before relaxing and in one cell of its face, in Fe, Pt at 1.9 Å", "TiTc ends, before relaxing and in one cell of its face, in Tc, Ti at 1.5 Å", "the potential has no spin, and was given Cr in place of Fe", "in the search, ferromagnetic FePt kept its bulk's structure throughout"], "other_endings": [], "bonding": "shortest distance across 2.40 Å (Tc–Fe, the film's atom first); contacts within 1.17 times their covalent radii and 0.7 Å of both atoms' shortest: Tc–Fe 43.0 per nm² at 2.40–3.08 Å, Ti–Fe 2.7 per nm² at 3.33 Å", "structure": {"cell_A": [[2.727, 5.454, 0.0], [-5.454, 2.727, 0.0], [0.0, 0.0, 40.32]], "symbols": "Pt Fe Pt Fe Pt Fe Pt Fe Pt Fe Pt Fe Pt Fe Pt Fe Pt Fe Pt Fe Pt Fe Pt Fe Pt Fe Pt Fe Pt Fe Pt Fe Pt Fe Pt Fe Pt Fe Pt Fe Ti Tc Ti Tc Ti Tc Ti Tc Ti Tc Ti Tc Ti Tc Ti Tc Ti Tc Ti Tc Ti Tc Ti Tc Ti Tc Ti Tc Ti Tc Ti Tc", "substrate_atoms": 40, "positions_from_the_learned_potential_A": [[-1.36, 4.09, 7.44], [-2.73, 2.73, 9.29], [-1.36, 4.09, 11.15], [-2.73, 2.73, 13.0], [-1.36, 4.09, 14.85], [-2.73, 2.73, 16.71], [-1.36, 4.09, 18.56], [-2.73, 2.73, 20.42], [-1.36, 6.82, 7.44], [-2.73, 5.45, 9.29], [-1.36, 6.82, 11.15], [-2.73, 5.45, 13.0], [-1.36, 6.82, 14.85], [-2.73, 5.45, 16.71], [-1.36, 6.82, 18.56], [-2.73, 5.45, 20.42], [-4.09, 4.09, 7.44], [0.0, 0.0, 9.29], [-4.09, 4.09, 11.15], [0.0, 0.0, 13.0], [-4.09, 4.09, 14.85], [0.0, 0.0, 16.71], [-4.09, 4.09, 18.56], [0.0, 0.0, 20.42], [1.36, 4.09, 7.44], [-0.0, 2.73, 9.29], [1.36, 4.09, 11.15], [-0.0, 2.73, 13.0], [1.36, 4.09, 14.85], [-0.0, 2.73, 16.71], [1.36, 4.09, 18.56], [-0.0, 2.73, 20.42], [-1.36, 1.36, 7.44], [-0.0, 5.45, 9.29], [-1.36, 1.36, 11.15], [-0.0, 5.45, 13.0], [-1.36, 1.36, 14.85], [-0.0, 5.45, 16.71], [-1.36, 1.36, 18.56], [-0.0, 5.45, 20.42], [-1.35, 4.09, 32.88], [0.69, 4.78, 31.57], [-1.36, 4.1, 29.94], [0.69, 4.78, 28.43], [-1.36, 4.09, 26.86], [0.7, 4.75, 25.3], [-1.35, 4.09, 23.73], [0.89, 4.37, 22.1], [-2.72, 1.37, 32.88], [-0.68, 2.05, 31.57], [-2.72, 1.37, 29.94], [-0.68, 2.05, 28.43], [-2.72, 1.37, 26.89], [-0.71, 2.04, 25.29], [-2.72, 1.36, 23.91], [-1.09, 1.84, 22.09], [-4.08, 5.46, 32.88], [-2.04, 6.14, 31.57], [-4.09, 5.46, 29.94], [-2.04, 6.14, 28.43], [-4.08, 5.46, 26.89], [-2.01, 6.15, 25.3], [-4.08, 5.46, 23.92], [-1.64, 6.34, 22.1], [-5.45, 2.73, 32.88], [-3.4, 3.41, 31.57], [-5.45, 2.73, 29.94], [-3.4, 3.41, 28.43], [-5.45, 2.73, 26.88], [-3.41, 3.44, 25.3], [-5.45, 2.73, 23.8], [-3.61, 3.82, 22.1]], "relaxed_positions_A": [[-1.36, 4.09, 7.44], [-2.73, 2.73, 9.29], [-1.36, 4.09, 11.15], [-2.73, 2.73, 13.0], [-1.36, 4.09, 14.85], [-2.71, 2.72, 16.71], [-1.36, 4.09, 18.61], [-2.66, 2.64, 20.38], [-1.36, 6.82, 7.44], [-2.73, 5.45, 9.29], [-1.36, 6.82, 11.15], [-2.73, 5.45, 13.0], [-1.36, 6.82, 14.85], [-2.73, 5.44, 16.71], [-1.39, 6.82, 18.57], [-2.81, 5.39, 20.38], [-4.09, 4.09, 7.44], [0.0, 0.0, 9.29], [-4.09, 4.09, 11.15], [0.0, 0.0, 13.0], [-4.09, 4.09, 14.85], [0.0, 0.0, 16.69], [-4.1, 4.07, 18.57], [0.0, -0.0, 20.55], [1.36, 4.09, 7.44], [0.0, 2.73, 9.29], [1.36, 4.09, 11.15], [0.0, 2.73, 13.0], [1.36, 4.09, 14.85], [0.0, 2.74, 16.71], [1.37, 4.11, 18.57], [0.09, 2.79, 20.38], [-1.36, 1.36, 7.44], [0.0, 5.45, 9.29], [-1.36, 1.36, 11.15], [0.0, 5.45, 13.0], [-1.36, 1.36, 14.85], [-0.01, 5.46, 16.71], [-1.34, 1.36, 18.57], [-0.07, 5.54, 20.38], [-1.36, 4.09, 32.99], [0.68, 4.77, 31.67], [-1.36, 4.09, 30.04], [0.68, 4.77, 28.53], [-1.36, 4.09, 26.94], [0.68, 4.74, 25.4], [-1.36, 4.09, 23.71], [0.91, 4.4, 22.24], [-2.72, 1.36, 32.99], [-0.68, 2.05, 31.67], [-2.73, 1.37, 30.04], [-0.68, 2.05, 28.53], [-2.73, 1.36, 26.98], [-0.72, 2.04, 25.4], [-2.73, 1.36, 23.95], [-1.06, 1.81, 22.24], [-4.09, 5.45, 32.99], [-2.04, 6.14, 31.67], [-4.09, 5.46, 30.04], [-2.04, 6.14, 28.53], [-4.09, 5.46, 26.98], [-2.01, 6.14, 25.4], [-4.09, 5.46, 23.95], [-1.67, 6.37, 22.25], [-5.45, 2.73, 32.99], [-3.41, 3.41, 31.67], [-5.45, 2.73, 30.04], [-3.41, 3.41, 28.53], [-5.45, 2.73, 26.96], [-3.41, 3.45, 25.4], [-5.45, 2.73, 23.88], [-3.64, 3.79, 22.24]], "largest_force_eV_per_A": 0.062}, "run_times": ["structure search with the learned potential PET-MAD and D3 (72 atoms): 87 s on 16 vCPUs (AMD EPYC).", "r²SCAN+rVV10 relaxation of a slab in our DFT code, 3 runs (32 to 72 atoms): 68 to 2,214 s each on 16 vCPUs (AMD EPYC, Intel Xeon).", "r²SCAN+rVV10 single point of a slab in our DFT code, 3 runs (32 to 72 atoms): 73 to 577 s each on 16 vCPUs (Intel Xeon)."]}